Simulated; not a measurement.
{"formula": "CaCuZn2", "space_group": "Cmcm", "property": "optical response and colour of a metal", "method": {"name": "r²SCAN", "program": "dft", "known_error": "In our tests on 21 metals, its reflectance near 633 nm missed the measured one by 4 percentage points in the median, but by 19 to 28 in copper, TiN and AuAl₂, and in an earlier test by 38 in VN."}, "notes": ["The spectrum is that of independent particles, without local fields or spin–orbit coupling. The free electrons' damping isn't calculated, but taken as 0.1 eV. The transitions between bands are smeared by 0.1 eV, and their lifetimes, which would smooth peaks and dips, are left out.", "A reflectance is a flat surface's at normal incidence, and the colour is that of its mirror reflection in daylight. They and ε are means over polarisations. The film is free-standing and has that mean ε, and the sunlight is AM1.5G. The sphere is far smaller than the wavelength, and a value for a range is a mean over photon energy. The dip is the lowest clear local minimum from 390 to 750 nm, and its place is only rough.", "r²SCAN puts the filled d bands of Cu too high, so any transitions from them begin too low, in a true metal by some tenths of an eV.", "The lowest plasmon is taken as the first energy at which ε₁ rises through zero with an ε₂ under 2, or under 5 if that zero is sharp. The strongest peak of energy loss can lie far higher. Over 8 eV ε₁ often grazes zero, so the plasmon can be many eV wide, and another zero could have counted. Its energy hasn't been tested against measurement."], "values": {"unscreened_plasma_energy_of_free_electrons_eV": 5.55, "least_unscreened_plasma_energy_over_polarisations_eV": 3.76, "polarisation_of_plasmon_and_onset": "along c", "lowest_plasmon_eV": 11.14, "interband_onset_eV": null, "reflectance_percent": {"450 nm": 47, "550 nm": 62, "633 nm": 70, "650 nm": 72}, "permittivity_at_633_nm": {"ε1": -11, "ε2": 11}, "dip_in_reflectance": {"wavelength_nm": 440, "reflectance_percent": 47}, "interband_ε2": {"0.5 eV": 70, "0.75 eV": 48, "1 eV": 34, "1.25 eV": 24, "1.5 eV": 20, "2 eV": 10, "3 eV": 12, "5 eV": 2.8}, "plasmonic_quality_−ε1/ε2_at_633_nm": 1.0, "colour_CIELAB": {"L*": 83, "a*": 3, "b*": 13, "C*": 13}, "sunlight_absorbed_by_an_opaque_piece_percent": 30, "daylight_through_a_10_nm_film_percent": 38, "width_of_hyperbolic_range_eV": 0.0, "absorption_of_a_small_sphere_in_water_um2_per_um3": {"400 to 700 nm": 23, "700 to 1350 nm": 3.8}, "mean_interband_ε2_from_800_to_2500_nm": 37}, "structure": {"cell": {"a": 4, "b": 10.201, "c": 7.222}, "sites": [["Ca", "4c", 0, 0.0515, 0.25], ["Cu", "4c", 0, 0.7723, 0.25], ["Zn", "8f", 0, 0.3337, 0.061]], "relaxed_in": "r²SCAN", "starting_structure": "a calculated one from the Alexandria database"}, "ground_state": {"method": "r²SCAN", "program": "dft", "energy_above_hull_meV_per_atom": 22, "magnetic_order": "none"}, "notes_on_the_results": {"notes": ["The free electrons' plasma energy is 5.55 eV (6.1 along a, 3.8 along b and 6.4 along c). The plasmon is given for light polarised along c, where the crystal conducts best. That polarisation's ε₁ first rises through zero at 2.63 eV, but with an ε₂ of 6.5 that is too damped to count as a plasmon. The lowest zero that is sharp, or has little loss, is the plasmon at 11.14 eV.", "Up to 8 eV, the mean ε₂ of the transitions between bands has a local peak of 12 at 3.2 eV. For light polarised along c, the ε₂ of the transitions between bands is already over 1 at 0.3 eV, the lowest energy that is looked at, so no onset is given. A clear window, in which it stays under 1 just above the plasmon, is looked for only where the plasmon lies under 5 eV.", "At 633 nm, by axis, ε is −16 + 12i along a, −6.7 + 14i along b and −11 + 6.5i along c. Depending on the polarisation, it reflects 76% along a, 59% along b and 76% along c, a contrast of 17 points.", "Between 0.5 and 5 eV, a small sphere of it in water absorbs with its most prominent peak at 4.74 eV, where its cross-section for each volume is 171 μm² per μm³ and ε is −2.8 + 2.3i for the polarisation that absorbs most. The sphere's plasmon needs ε₁ near −3.5 and a small ε₂.", "From 2.64 eV to 3.17 eV, ε₁ is negative for one polarisation and positive for another, and that is the widest of several such stretches. But to count as hyperbolic it has to be larger in size than ε₂ in both, and no such range is 0.05 eV wide. Within that stretch it comes nearest at 2.84 eV, where ε is −4.1 + 8.2i along a, −4.0 + 12i along b and 3.5 + 8.9i along c."]}, "run_times": {"this_property": ["r²SCAN single point with independent-particle optics (8 atoms, 432 k-points, 216-point k-mesh for the optics, 109 bands, k·p interpolation between the k-points): 64 s on 4 vCPUs (AMD EPYC)."]}}